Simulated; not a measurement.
{"formula": "La2Fe2O7", "space_group": "Fd-3m", "property": "relaxed structure and formation energy", "method": {"name": "r²SCAN+U (U = 2.5 eV on Fe)", "program": "dft", "known_error": "On oxides and halides with a U in our tests, it missed measured formation enthalpies by 0.03 eV per atom and volumes by 1% on average. Its competing phases and elements may have used one too. Put on one zero, their energies agreed within 0.13 meV per atom in nine of ten, but about one magnetic run in fifty ended in another state."}, "notes": ["A learned potential took the relaxation's first steps, and DFT finished it. No distortion of lower symmetry was looked for, except any that an order of spins or orbitals brings, so the crystal may be unstable against one.", "The hull is built from a list of measured and predicted phases of these elements, in the same method. Most of those were relaxed by a learned potential and then loosely by DFT, which in a few left the potential's cell as it was.", "The energies of the metals with a U, and of O₂, F₂ and Cl₂, each have a shift that is fitted to measured formation enthalpies.", "The states at the Fermi level are averaged over about 0.1 eV.", "A label such as O1 counts that element's sites, in the structure's order.", "The formation energy is relative to double hcp La, Fe's fitted energy and O₂'s fitted energy.", "Our list of phases has no other structure of this formula, so none was compared.", "r²SCAN+U can choose the wrong magnetic order, or give one to a crystal that really has none."], "caution": "Some of these results are doubtful; see the notes after them.", "structure": {"origin_choice": 2, "cell": {"a": 10.389}, "sites": [["La", "16c", 0, 0, 0], ["Fe", "16d", 0.5, 0.5, 0.5], ["O", "8a", 0.125, 0.125, 0.125], ["O", "48f", 0.4265, 0.125, 0.125]], "relaxed_in": "r²SCAN+U (U = 2.5 eV on Fe)", "before_relaxation": {"source": "a guess, made by putting other elements into another crystal's structure, and relaxing or resizing it with learned potentials", "space_group": "Fd-3m", "origin_choice": 2, "cell": {"a": 10.324}, "sites": [["La", "16c", 0, 0, 0], ["Fe", "16d", 0.5, 0.5, 0.5], ["O", "8a", 0.125, 0.125, 0.125], ["O", "48f", 0.4295, 0.125, 0.125]]}}, "values": {"formation_energy_eV_per_atom": -2.454, "energy_above_hull_meV_per_atom": 135, "band_gap_eV": 0.0, "states_at_fermi_level_per_eV_per_atom": 0.18, "unenhanced_sommerfeld_coefficient_mJ_per_K2_per_mol_of_atoms": 0.42, "density_g_per_cm3": 5.94, "volume_Å3_per_atom": 12.74, "magnetic_order": "ferromagnetic", "kind_of_order_is_decided_in_this_method": true, "net_moment_μB_per_formula_unit": 8.0, "dimensions_of_bonding": 3, "is_polar": false, "nearest_neighbours_Å": {"Fe–O": 1.99, "La–O": 2.25}, "neighbours": {"La": "8 O (2 at 2.25 and 6 at 2.60 Å, the nearest two 180° apart)", "Fe": "6 O at 1.99 Å [FeO₆ octahedron, angles 86 to 94°]", "O1": "4 La at 2.25 Å", "O2": "2 Fe at 1.99 Å (135° apart) and 2 La at 2.60 Å"}, "shortest_distances_of_other_pairs_Å": {"La–La": 3.67, "La–Fe": 3.67, "Fe–Fe": 3.67}, "lowest_mixture_of_other_formulas": [{"formula": "LaFeO3", "space_group": "Pnma", "share_of_atoms": 0.909, "formation_energy_eV_per_atom": -2.848, "structure_is_from": "the Materials Project"}, {"formula": "O2", "share_of_atoms": 0.091}], "energy_above_that_mixture_meV_per_atom": 135}, "notes_on_the_results": {"notes": ["Through its 8 O, La shares edges with 6 La and 6 Fe. Through its 6 O, Fe shares edges with 6 La, and corners with 6 Fe (Fe–O–Fe 135°).", "The relaxed crystal is itself among the listed phases, one built by analogy with a form of Y₂Fe₂O₇.", "The Fe ions lie on a symmetry axis and, by a rough count from the net moment, may have their d level partly filled, and no run started from a Jahn–Teller distortion that alternates from ion to ion. So r²SCAN+U could have missed a gap that needs such a distortion, or an order of the orbitals or charges.", "Occupations of the d shells' natural orbitals, out of 1 for each spin, with U = 2.5 eV on Fe: Fe, majority 1.00 × 2, 0.99, 0.90 × 2 and minority 0.30 × 2, 0.13 × 2, 0.09.", "The electrons with a U may settle in several states, and this is the lowest that a search found in this cell.", "The crystal comes out as a metal with its U, which suits insulators: a U favours moments, and an order of charges or orbitals that would open a gap can be missed."]}, "run_times": {"relaxation_and_ground_state": ["The learned potential PET-OMat, first guess at the structure, which DFT may not use (22 atoms): 10 s on 4 vCPUs (AMD EPYC).", "r²SCAN+U single point, 7 runs (22 atoms, spin-polarised): from 9 s (3×3×3 k-mesh, light settings) to 20 s (4×4×4 k-mesh) on 4 vCPUs (AMD EPYC), summing to 95 s.", "r²SCAN+U single point, 7 runs (spin-polarised): from 10 s (22 atoms, 5×5×5 k-mesh, light settings) to 65 s (44 atoms, 256 k-points) on 16 vCPUs (AMD EPYC), summing to 3.0 min.", "r²SCAN+U search for the lowest filling of the orbitals, 2 runs (22 atoms, 2×2×2 k-mesh, spin-polarised, light settings): 10 to 12 s each on 4 vCPUs (AMD EPYC).", "r²SCAN+U relaxation, 3 runs (spin-polarised): from 16 s (22 atoms, 5×5×5 k-mesh, 5 steps) to 2.8 min (44 atoms, 108 k-points, 9 steps) on 16 vCPUs (AMD EPYC), summing to 4.0 min.", "r²SCAN+U single point (22 atoms, 5×5×5 k-mesh, light settings): 11 s on 4 vCPUs (AMD EPYC).", "r²SCAN+U single point with band energies, 2 runs (22 atoms, 8×8×8 k-mesh, spin-polarised): 16 s (bands at 12 k-points) and 24 s (bands at 47 k-points) on 16 vCPUs (AMD EPYC).", "Together these used 2.2 vCPU-hours."]}}